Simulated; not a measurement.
{"material": "amorphous Ta₇₁Si₂₄Ga₅ oxide", "nominal_atomic_percent": {"Ga": 1.5, "O": 69.97, "Si": 7.21, "Ta": 21.32}, "how_its_cells_were_made": "The learned potential PET-MAD-S 1.6 cooled 6 melts of about 101 atoms (starting temperature 4200 to 4500 K) at 93 to 98 K/ps, with its pressure corrected to DFT's, to 45% of their starting temperature, and then to 300 K in a few ps. VASP, in r²SCAN+rVV10 without spin, then relaxed each glass's atoms and volume at 0 K. Springs kept the hot anions from pairing. So fast a quench leaves more disorder than a real glass has, and the composition may really crystallise or unmix.", "cell": "Number 3 of 6. One cell's values scatter about the glass's.", "atoms_in_the_cell": {"Ga": 1, "O": 70, "Si": 8, "Ta": 21}, "structure": {"method": "A learned potential's quench, last relaxed in r²SCAN+rVV10 by our DFT code.", "cubic_cell_side_angstrom": 11.536, "positions_angstrom": {"Ga": [[11.32, 6.76, 6.24]], "O": [[9.73, 1.92, 8.21], [7.92, 1.79, 5.64], [0.75, 4.69, 2.47], [10.97, 5.94, 0.37], [7.03, 0.66, 7.94], [5.13, 10.01, 4.03], [9.18, 4.67, 1.43], [2.3, 9.66, 2.43], [2.82, 11.37, 10.58], [4.41, 4.46, 3.4], [2.49, 6.44, 3.26], [2.67, 6.27, 10.07], [4.18, 5.46, 1.06], [0.59, 8.26, 6.83], [6.94, 8.11, 4.68], [9.61, 5.21, 3.79], [6.94, 3.4, 8.58], [6.66, 8.14, 11.04], [3.29, 8.49, 4.6], [4.48, 8.34, 1.09], [5.06, 4.52, 9.97], [0.32, 10.36, 9.11], [3.22, 4.5, 5.56], [2.27, 10.16, 6.77], [4.57, 0.29, 6.39], [9.7, 8.83, 0.91], [1.02, 9.6, 11.5], [9.01, 6.72, 10.18], [6.91, 4.66, 4.71], [10.8, 7.48, 2.78], [6.72, 6.16, 8.96], [4.92, 7.04, 3.18], [6.69, 9.56, 1.78], [7.6, 4.52, 10.84], [0.08, 7.82, 10.03], [2.4, 11.38, 4.27], [0.92, 1.55, 9.84], [2.55, 3.4, 10.59], [10.27, 4.05, 9.77], [6.65, 9.36, 8.62], [11.19, 10.04, 2.69], [7.17, 0.3, 3.56], [5.65, 2.39, 4.37], [8.0, 2.67, 3.15], [4.59, 10.89, 8.68], [0.67, 5.62, 5.12], [9.05, 9.2, 9.64], [1.23, 0.62, 1.16], [9.89, 7.45, 5.34], [10.59, 11.16, 11.15], [0.29, 0.16, 6.33], [3.33, 1.89, 8.58], [9.95, 9.82, 6.75], [3.23, 8.94, 9.95], [8.96, 3.99, 7.01], [6.63, 5.37, 2.1], [7.29, 10.26, 5.84], [4.93, 2.9, 6.78], [5.16, 6.09, 5.87], [10.98, 5.62, 7.59], [1.14, 3.54, 8.29], [11.28, 2.95, 6.11], [8.88, 9.3, 3.54], [0.06, 0.89, 3.73], [1.67, 2.94, 4.03], [5.2, 10.33, 11.18], [8.18, 7.74, 7.43], [4.91, 9.13, 6.45], [2.51, 1.78, 6.21], [2.0, 7.38, 0.96]], "Si": [[5.07, 5.57, 2.43], [4.0, 10.39, 10.08], [7.14, 1.78, 4.24], [3.86, 1.7, 7.05], [5.79, 9.08, 0.49], [6.66, 4.64, 9.54], [2.0, 2.59, 9.23], [10.07, 8.9, 2.5]], "Ta": [[10.78, 5.65, 2.24], [9.44, 5.13, 11.0], [1.09, 11.2, 2.76], [10.49, 9.3, 10.76], [1.8, 7.97, 10.74], [5.07, 4.08, 5.25], [0.85, 1.73, 5.3], [8.13, 2.33, 7.48], [10.73, 3.82, 7.82], [6.93, 10.0, 3.62], [6.1, 10.69, 7.46], [8.0, 4.52, 3.19], [7.6, 7.84, 9.35], [0.28, 10.06, 7.26], [3.56, 4.92, 10.9], [3.47, 10.32, 5.43], [1.97, 4.81, 4.15], [8.69, 8.68, 5.95], [5.12, 7.74, 5.12], [0.94, 0.01, 10.89], [3.13, 8.01, 2.43]]}}, "density": {"method": "The volume that VASP's r²SCAN+rVV10 gave after the learned potential's quench.", "known_error": "It was 4% from the measured density (root mean square) in 45 oxide glasses and dense films.", "g_per_cm3": 5.64}, "thermal_conductivity": {"method": "Calculated by the harmonic theory of Allen and Feldman, in r²SCAN+rVV10 without spin, by our plane-wave PAW DFT code. That relaxed the cell's atoms again at its volume, to 0.003 eV/Å, and found its force constants by perturbation theory, at 500 eV and Γ. They were interpolated to 4×4×4 wavevectors, with the long-ranged forces of the Born charges. A mode's diffusivity sums its couplings to the others by the heat flux, and we gave that sum's delta function a Gaussian's standard deviation of 1.2 meV, which is four spacings of the lower half of the modes. The modes have Bose–Einstein statistics, and the structure is frozen at every temperature. Anharmonicity, the long free paths of sound waves, any electrons' heat and a film's interfaces are left out.", "known_error": "It usually reads low, and it failed its check on films. For about 55 bulk oxide glasses at room temperature, it gave a median 0.8 of the measured value, and 0.65 to 1.1 for eight in ten. About a quarter of those were measured as diffusivities, which we multiplied by our own heat capacities. For 19 oxide and nitride films the median was 0.8 too, but that range was 0.5 to 1.6, and it predicted the changes between one laboratory's films no better than assuming none. In–Zn and In–Ga–Zn oxides read 0.45 to 0.75, and no oxide of Hf or Zr could be checked. Other temperatures are nearly unchecked, and the cold values can be much lower still, as Si₃N₄'s was at 100 K.", "at_300_k_w_per_m_k": 0.556, "along_x_y_and_z_at_300_k_w_per_m_k": [0.561, 0.553, 0.554], "by_temperature_w_per_m_k": {"100 K": 0.304, "150 K": 0.398, "200 K": 0.465, "250 K": 0.516, "300 K": 0.556, "400 K": 0.613, "500 K": 0.649, "600 K": 0.673}}, "dielectric_response": {"method": "Perturbation theory in r²SCAN+rVV10 by our DFT code, on a shifted 2×2×2 mesh, with the ions' part from the harmonic modes at Γ. One soft mode can dominate that part in a cell.", "known_error": "These weren't themselves checked against measurements. In 356 oxide cells both constants were a median 2% above those of a method in VASP, whose static constant erred by about 25% against measured oxides. That one was 1.6 to 1.8 times too high for five of nine films with much La or Zr, and only 0.4 to 0.6 of the four highest measured constants, those of Nb₂O₅, SrTa₂O₆, LaLuO₃ and a bismuth borate.", "electronic_dielectric_constant": 3.34, "static_dielectric_constant": 10.8, "mean_born_charges_e": {"Ga": 3.42, "O": -2.18, "Si": 3.98, "Ta": 5.58}}, "run_times": ["r²SCAN+rVV10 relaxation, perturbation theory with a field and Allen–Feldman sums in our DFT code (100 atoms): 572 s on 16 vCPUs (AMD EPYC)."]}